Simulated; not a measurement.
{"material": "amorphous SiO₂/largely crystalline HfO₂ with an oxide layer of 75% Al and 25% P", "family": "dipole layers between amorphous silica and largely crystalline hafnia", "design": {"dopant": "Al", "codopant": "P", "share": 25}, "added_cations_1e14_per_cm2": {"Al": 5.44, "P": 1.81}, "method": "Learned potentials made this structure. NEP89 quenched the two films, and PET-MAD relaxed them, and then, with every mass set to 25 u, melted the middle of the stack at 5000 K, held it at 3200 K for 4.5 ps, cooled it to 1400 K in 9 ps and then to 100 K, and relaxed it. r²SCAN at 500 eV (PAW, Γ point, dipole correction) then relaxed it for up to 12 steps, towards 0.12 eV/Å. Atoms tagged 0 stayed where the potentials put them, and those tagged 2 moved as one body. The undoped stacks' and crystalline oxides' values were calculated beforehand in the DFT code, with the same PAW files. A threshold shift is the vacuum step of a blank, which is the same stack with a layer of HfO₂, less this stack's. In trials with P alone, no chain of bonds joined the silica to the hafnia in 3 of 16 cells. The shift of such a cell is that of two separate faces with the oxide between them, and not of a bonded gate stack.", "check_against_measurements": "This method missed its check: for six elements, differences between mean shifts were 0.32 V off, where 0.25 was allowed and predicting no change gives 0.44. That supports a large change's direction, and not its size. The other quantities are unchecked. Measured with Al alone, in other stacks: +40 mV for each 10¹⁴/cm² (Suarez-Segovia et al., IEEE Electron Device Letters), and +0.12 V for 0.56 nm of its oxide (Zheng et al., IEEE Transactions on Electron Devices, 2022). No measured shift was compared for P.", "limits": "There is no silicon channel, gate metal or fixed charge, and the layer was put at the interface by hand. The potentials have no explicit long-range electrostatics. PET-MAD's energies favour large dipoles more than r²SCAN's do, so it probably exaggerates differences between layers. The slab's free faces can set its gap. The melt's height is fixed by an assumed volume for each oxide, which the added thickness mostly repeats.", "note": "This is one small glass. Its step scatters from glass to glass by 0.6 to 1.2 V, depending on the layer, so only the mean of many is a prediction. A state's shares are as the DFT code divides it among the atoms, and another division would give other shares.", "zero_of_the_shifts": "The blank only adds HfO₂ to HfO₂, which should shift nothing, yet its vacuum step lies 0.26 ± 0.05 V from that of the stack with no layer, for an unknown cause. So the zero of these shifts is unsure by about that much, and those from the blank were mostly more negative than the measured ones.", "threshold_shift_of_all_cells_V": {"mean": 0.041, "standard_error": 0.094, "cells": 127, "mean_from_the_stack_with_no_layer": 0.302}, "r2SCAN": {"vacuum_step_hafnia_less_silica_eV": -2.442, "slab_gap_eV": 3.798, "highest_filled_state_shares": {"O": 0.97, "Si": 0.03, "Hf": 0.0, "Al": 0.0, "P": 0.0}, "lowest_empty_state_shares": {"O": 0.4, "Si": 0.0, "Hf": 0.6, "Al": 0.0, "P": 0.0}, "threshold_shift_V": 1.476, "largest_force_left_eV_per_angstrom": 0.066, "dopants": {"Al": {"effective_coordination_number": 4.08, "oxygen_bond_angstrom": 1.784, "share_of_its_oxygens_on_Si": 0.38, "share_of_its_oxygens_on_Hf": 0.57}, "P": {"effective_coordination_number": 3.98, "oxygen_bond_angstrom": 1.534, "share_of_its_oxygens_on_Si": 0.12, "share_of_its_oxygens_on_Hf": 0.62}}, "Si_O_Si_bridges": 42, "oxygens_on_one_Si": 12, "O_O_bonds": 0}, "HSE06_on_that_structure": {"vacuum_step_hafnia_less_silica_eV": -2.578, "slab_gap_eV": 4.919}, "structure_from_the_learned_potentials": {"cell_angstrom": [10.5, 10.5, 29.0], "elements": "O Si Si Si O O O Si O O O O O O O Si O O Si Si O O Si O O Si O O Si O Si O Si O Si O O O Si O O O O O Si Si O O O Si O O O O Si O O Si O O O O O Si O Si O Si Si Si O O O O Hf O O O Hf Hf O Hf O Hf Hf O O Hf O O O O Hf O O O O Hf Hf O O O Hf O O Hf O O O O Hf O Hf Hf O O Hf Hf Hf O O O O O O O O O Hf O O Hf Hf Hf Hf O O O O Hf O O O O O O Al Al P Al O P Al O O O Al O O O O Al O O O O", "tags": "0001010110010101001110110111000101111000000100001001010101111010110001011212121111122222121211121222222211212221121212112122121111212212112221111111111111111111111111", "positions_angstrom": [[7.743, 0.365, 5.618], [9.655, 6.299, 8.237], [7.18, 1.645, 6.493], [8.701, 7.176, 11.068], [1.966, 5.513, 5.82], [2.801, 3.932, 9.761], [10.245, 7.582, 7.452], [2.118, 9.032, 10.325], [3.63, 9.237, 10.879], [6.762, 8.245, 5.424], [7.498, 1.3, 8.071], [9.506, 0.848, 10.545], [8.402, 5.485, 7.586], [5.478, 9.705, 12.705], [0.429, 5.288, 8.158], [10.172, 3.792, 17.133], [3.124, 0.401, 6.844], [3.268, 7.054, 7.582], [3.308, 7.244, 13.505], [2.082, 3.7, 11.188], [7.102, 6.883, 11.396], [9.973, 4.476, 5.867], [5.572, 6.17, 11.342], [5.698, 4.69, 11.98], [5.882, 6.712, 7.411], [0.927, 6.475, 11.86], [9.077, 8.701, 10.709], [7.158, 10.262, 10.194], [1.796, 0.036, 7.714], [5.55, 1.588, 6.294], [4.544, 6.226, 8.169], [1.22, 10.236, 10.914], [3.195, 3.532, 8.261], [9.155, 6.418, 9.732], [3.774, 1.311, 14.137], [1.226, 8.088, 16.123], [7.331, 2.646, 15.57], [1.057, 1.199, 8.609], [6.973, 10.341, 8.62], [4.412, 6.795, 5.284], [4.245, 4.676, 7.787], [9.366, 8.758, 5.432], [4.045, 2.17, 8.37], [4.521, 6.856, 12.46], [7.913, 9.271, 6.013], [8.308, 4.665, 6.189], [7.144, 5.593, 5.385], [2.264, 9.379, 8.76], [3.156, 3.633, 12.393], [2.872, 6.86, 6.005], [5.365, 10.351, 8.262], [4.919, 6.327, 9.813], [7.734, 9.245, 7.661], [1.512, 7.586, 10.778], [6.051, 6.814, 5.799], [1.137, 2.377, 11.028], [7.751, 3.126, 6.163], [8.516, 10.164, 11.106], [0.226, 5.26, 17.544], [3.046, 8.818, 13.381], [1.88, 6.538, 13.198], [1.903, 3.441, 7.249], [9.834, 6.735, 12.183], [0.908, 4.65, 6.726], [1.068, 4.962, 11.349], [3.94, 9.724, 12.377], [0.64, 10.018, 6.743], [0.274, 8.526, 6.252], [4.538, 0.976, 7.412], [0.601, 1.08, 10.236], [1.712, 7.989, 5.614], [5.159, 2.208, 13.925], [7.065, 10.499, 15.119], [2.182, 5.877, 21.894], [2.067, 2.392, 19.286], [10.155, 2.382, 21.688], [6.586, 8.006, 14.783], [2.183, 9.378, 21.897], [5.441, 2.472, 19.359], [4.203, 6.13, 19.59], [0.914, 0.111, 15.802], [5.69, 6.319, 15.659], [8.184, 9.302, 18.36], [3.648, 9.376, 23.295], [6.313, 0.633, 22.193], [7.428, 2.384, 21.896], [4.9, 5.882, 21.711], [6.313, 7.631, 22.193], [2.314, 2.235, 17.343], [4.943, 0.63, 23.668], [0.066, 2.991, 15.824], [7.758, 4.133, 23.712], [7.464, 5.896, 18.923], [6.208, 4.238, 20.024], [1.182, 4.06, 20.121], [7.425, 9.383, 21.898], [6.09, 10.101, 17.537], [3.648, 2.376, 23.295], [8.905, 2.382, 23.276], [10.197, 7.632, 23.642], [7.757, 0.634, 23.71], [10.154, 5.881, 21.688], [3.647, 5.876, 23.293], [4.9, 9.382, 21.712], [6.123, 6.99, 19.816], [9.789, 9.11, 19.581], [2.5, 7.626, 23.711], [9.048, 7.103, 19.275], [2.5, 4.127, 23.711], [4.944, 7.628, 23.668], [1.068, 0.627, 22.176], [5.046, 1.919, 17.046], [2.363, 6.493, 16.779], [1.068, 4.126, 22.173], [0.81, 7.77, 20.126], [2.5, 0.626, 23.716], [3.882, 3.72, 16.669], [8.905, 5.88, 23.275], [0.258, 5.861, 19.52], [3.752, 1.275, 19.602], [10.198, 4.128, 23.644], [2.243, 6.151, 18.746], [10.196, 0.631, 23.643], [4.944, 4.13, 23.669], [3.619, 7.874, 20.042], [4.901, 2.383, 21.712], [3.313, 9.709, 17.917], [3.808, 3.77, 18.832], [3.176, 9.787, 19.854], [8.921, 4.556, 19.684], [2.183, 2.375, 21.897], [7.468, 8.926, 16.489], [1.068, 7.628, 22.173], [8.904, 9.381, 23.276], [8.988, 2.53, 19.808], [7.427, 5.882, 21.896], [7.389, 2.083, 18.629], [7.016, 6.983, 17.153], [7.758, 7.631, 23.71], [6.313, 4.132, 22.194], [10.153, 9.381, 21.688], [2.31, 4.714, 16.113], [1.391, 0.521, 20.054], [10.374, 2.654, 18.364], [4.362, 6.097, 17.381], [7.343, 5.139, 15.066], [6.867, 9.491, 13.654], [7.301, 0.236, 18.915], [0.366, 9.318, 16.428], [4.468, 0.158, 17.067], [4.416, 0.284, 15.276], [7.344, 4.046, 16.117], [6.077, 1.434, 15.368], [6.174, 4.383, 17.107], [3.749, 7.006, 15.073], [4.745, 4.553, 14.894], [4.698, 3.896, 13.182], [2.707, 2.241, 14.877], [8.561, 4.212, 17.065], [9.433, 9.045, 15.943], [8.168, 10.087, 12.662], [1.345, 1.824, 15.9], [8.902, 0.492, 19.944], [0.367, 9.511, 17.958], [3.326, 0.699, 12.739], [6.108, 0.62, 20.138]]}, "structure_after_r2SCAN": {"cell_angstrom": [10.5, 10.5, 29.0], "elements": "O Si Si Si O O O Si O O O O O O O Si O O Si Si O O Si O O Si O O Si O Si O Si O Si O O O Si O O O O O Si Si O O O Si O O O O Si O O Si O O O O O Si O Si O Si Si Si O O O O Hf O O O Hf Hf O Hf O Hf Hf O O Hf O O O O Hf O O O O Hf Hf O O O Hf O O Hf O O O O Hf O Hf Hf O O Hf Hf Hf O O O O O O O O O Hf O O Hf Hf Hf Hf O O O O Hf O O O O O O Al Al P Al O P Al O O O Al O O O O Al O O O O", "tags": "0001010110010101001110110111000101111000000100001001010101111010110001011212121111122222121211121222222211212221121212112122121111212212112221111111111111111111111111", "positions_angstrom": [[7.743, 0.365, 5.618], [9.655, 6.299, 8.237], [7.18, 1.645, 6.493], [8.793, 7.328, 11.018], [1.966, 5.513, 5.82], [2.78, 4.011, 9.723], [10.245, 7.582, 7.452], [2.173, 9.175, 10.334], [3.698, 9.536, 10.783], [6.762, 8.245, 5.424], [7.498, 1.3, 8.071], [9.531, 0.979, 10.473], [8.402, 5.485, 7.586], [5.49, 10.154, 12.614], [0.429, 5.288, 8.158], [10.197, 4.519, 16.88], [3.124, 0.401, 6.844], [3.268, 7.054, 7.582], [3.389, 7.561, 13.331], [2.073, 3.84, 11.148], [7.175, 7.14, 11.317], [9.973, 4.476, 5.867], [5.667, 6.418, 11.239], [5.801, 4.94, 11.843], [5.882, 6.712, 7.411], [0.996, 6.637, 11.858], [9.213, 8.825, 10.587], [7.19, 10.281, 10.188], [1.796, 0.036, 7.714], [5.55, 1.588, 6.294], [4.544, 6.226, 8.169], [1.25, 10.36, 10.932], [3.195, 3.532, 8.261], [9.197, 6.452, 9.744], [3.815, 1.751, 13.96], [1.352, 8.767, 15.898], [7.352, 3.171, 15.4], [1.057, 1.199, 8.609], [6.973, 10.341, 8.62], [4.412, 6.795, 5.284], [4.245, 4.676, 7.787], [9.366, 8.758, 5.432], [4.045, 2.17, 8.37], [4.628, 7.138, 12.356], [7.913, 9.271, 6.013], [8.308, 4.665, 6.189], [7.144, 5.593, 5.385], [2.264, 9.379, 8.76], [3.201, 3.844, 12.302], [2.872, 6.86, 6.005], [5.365, 10.351, 8.262], [4.926, 6.474, 9.772], [7.734, 9.245, 7.661], [1.63, 7.716, 10.791], [6.051, 6.814, 5.799], [1.142, 2.501, 11.017], [7.751, 3.126, 6.163], [8.599, 10.258, 11.013], [0.19, 5.998, 17.329], [3.051, 9.12, 13.186], [1.994, 6.752, 13.165], [1.903, 3.441, 7.249], [9.909, 6.928, 12.168], [0.908, 4.65, 6.726], [1.091, 5.117, 11.356], [3.959, 10.093, 12.262], [0.64, 10.018, 6.743], [0.274, 8.526, 6.252], [4.538, 0.976, 7.412], [0.629, 1.186, 10.221], [1.712, 7.989, 5.614], [5.208, 2.628, 13.747], [7.136, 11.004, 14.904], [2.214, 6.713, 21.63], [2.076, 3.162, 19.015], [10.187, 3.218, 21.423], [6.631, 8.506, 14.679], [2.215, 10.214, 21.633], [5.434, 3.244, 19.071], [4.283, 6.994, 19.361], [0.878, 0.73, 15.376], [5.768, 6.863, 15.545], [8.317, 10.116, 18.11], [3.68, 10.212, 23.03], [6.345, 1.47, 21.928], [7.46, 3.221, 21.631], [4.932, 6.719, 21.446], [6.345, 8.468, 21.929], [2.243, 2.757, 17.099], [4.975, 1.466, 23.403], [0.136, 3.703, 15.584], [7.79, 4.97, 23.447], [7.562, 6.777, 18.866], [6.157, 5.085, 19.741], [1.229, 4.871, 19.861], [7.457, 10.219, 21.634], [6.166, 10.72, 17.343], [3.68, 3.212, 23.03], [8.937, 3.218, 23.011], [10.229, 8.468, 23.378], [7.789, 1.471, 23.446], [10.186, 6.717, 21.423], [3.679, 6.713, 23.028], [4.932, 10.218, 21.447], [6.222, 7.937, 19.683], [9.927, 10.003, 19.313], [2.532, 8.462, 23.447], [9.16, 7.961, 19.115], [2.532, 4.963, 23.446], [4.976, 8.464, 23.404], [1.1, 1.463, 21.911], [5.068, 2.458, 16.841], [2.559, 7.241, 16.575], [1.1, 4.963, 21.908], [0.942, 8.643, 19.845], [2.532, 1.462, 23.451], [3.798, 4.118, 16.272], [8.937, 6.717, 23.011], [0.351, 6.679, 19.247], [3.74, 1.986, 19.399], [10.23, 4.964, 23.379], [2.334, 6.919, 18.534], [10.228, 1.468, 23.379], [4.976, 4.966, 23.405], [3.666, 8.662, 19.934], [4.933, 3.22, 21.448], [3.343, 10.299, 17.699], [3.777, 4.38, 18.436], [3.115, 10.526, 19.605], [8.959, 5.354, 19.49], [2.215, 3.212, 21.633], [7.561, 9.514, 16.334], [1.1, 8.464, 21.909], [8.936, 10.217, 23.011], [8.986, 3.338, 19.557], [7.459, 6.718, 21.632], [7.397, 2.859, 18.379], [7.186, 7.568, 17.013], [7.79, 8.467, 23.445], [6.345, 4.968, 21.929], [10.185, 10.218, 21.423], [2.39, 5.419, 16.054], [1.325, 1.281, 19.784], [10.409, 3.424, 18.144], [4.543, 7.105, 17.279], [7.334, 5.658, 14.84], [6.895, 9.893, 13.517], [7.347, 0.999, 18.672], [0.427, 9.963, 16.13], [4.532, 0.712, 16.89], [4.454, 0.754, 15.114], [7.337, 4.586, 15.914], [6.145, 1.92, 15.178], [6.111, 4.939, 16.83], [3.882, 7.499, 14.896], [4.712, 5.032, 14.654], [4.735, 4.273, 13.016], [2.797, 2.758, 14.731], [8.566, 4.805, 16.828], [9.503, 9.568, 15.721], [8.293, 10.198, 12.574], [1.297, 2.414, 15.639], [8.923, 1.308, 19.715], [0.462, 10.316, 17.628], [3.302, 1.051, 12.636], [6.142, 1.421, 19.878]]}, "run_times": ["melt and quench of 2 cells with the learned potential PET-MAD, 64 runs (166 atoms): 2,057 to 5,194 s each on 4 vCPUs (AMD EPYC, Intel Xeon).", "r²SCAN relaxation, 127 runs (166 atoms): 99 to 726 s each on 16 vCPUs (AMD EPYC, Intel Xeon).", "HSE06 single point, 4 runs (166 atoms): 439 to 823 s each on 16 vCPUs (AMD EPYC, Intel Xeon)."]}